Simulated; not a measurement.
{"material": "amorphous SiO₂/largely crystalline HfO₂ with an oxide layer of Ta, at 10.9×10¹⁴ cations/cm²", "family": "thinner and thicker dipole layers between amorphous silica and largely crystalline hafnia", "design": {"dopant": "Ta", "codopant": null, "share": 50, "cations": 12}, "added_cations_1e14_per_cm2": {"Ta": 10.88}, "method": "Learned potentials made this structure. NEP89 quenched the two films, and PET-MAD relaxed them, and then, with every mass set to 25 u, melted the middle of the stack at 5000 K, held it at 3200 K for 4.5 ps, cooled it to 1400 K in 9 ps and then to 100 K, and relaxed it. r²SCAN at 500 eV (PAW, Γ point, dipole correction) then relaxed it for up to 12 steps, towards 0.12 eV/Å. Atoms tagged 0 stayed where the potentials put them, and those tagged 2 moved as one body. The undoped stacks' and crystalline oxides' values were calculated beforehand in the DFT code, with the same PAW files. A threshold shift is the vacuum step of a blank, which is the same stack with a layer of HfO₂, less this stack's. The blank's layer has as many cations as this one. What HSE06 adds to the blank is taken from a blank with eight. No cell was tested for whether bonds still join the silica to the hafnia.", "check_against_measurements": "At this dose the method failed its check. With La, Al and Y, mean shifts from the blank were 0.37 V off, where predicting no shift gives 0.29, though the three came out in the measured order. From the stack with no layer, which wasn't the check's zero, they were 0.20 V off. The measured values were interpolated or scaled from other doses, and the other elements and quantities are unchecked at this one. Measured with Ta alone, in other stacks: about +0.1 V from a cap of unknown dose (Sato et al., VLSI Symposium 2008).", "limits": "There is no silicon channel, gate metal or fixed charge, and the layer was put at the interface by hand. The potentials have no explicit long-range electrostatics. PET-MAD's energies favour large dipoles more than r²SCAN's do, so it probably exaggerates differences between layers. The slab's free faces can set its gap. The melt's height is fixed by an assumed volume for each oxide, which the added thickness mostly repeats.", "note": "This is one small glass. Its step scatters from glass to glass by 0.6 to 1.2 V, depending on the layer, so only the mean of many is a prediction. A state's shares are as the DFT code divides it among the atoms, and another division would give other shares.", "zero_of_the_shifts": "The blank only adds HfO₂ to HfO₂, which should shift nothing, yet its vacuum step lies 0.41 ± 0.05 V from that of the stack with no layer, for an unknown cause. So the zero of these shifts is unsure by about that much, and those from the blank were mostly more negative than the measured ones. This layer's mean shift is negative from the blank and positive from the stack with no layer, so the calculation doesn't show which way it moves a threshold.", "threshold_shift_of_all_cells_V": {"mean": -0.365, "standard_error": 0.061, "cells": 128, "mean_from_the_stack_with_no_layer": 0.045}, "r2SCAN": {"vacuum_step_hafnia_less_silica_eV": -0.133, "slab_gap_eV": 3.469, "highest_filled_state_shares": {"O": 0.95, "Si": 0.0, "Hf": 0.04, "Ta": 0.01}, "lowest_empty_state_shares": {"O": 0.32, "Si": 0.0, "Hf": 0.04, "Ta": 0.64}, "threshold_shift_V": -0.428, "largest_force_left_eV_per_angstrom": 0.116, "dopants": {"Ta": {"effective_coordination_number": 5.02, "oxygen_bond_angstrom": 1.935, "share_of_its_oxygens_on_Si": 0.15, "share_of_its_oxygens_on_Hf": 0.69}}, "Si_O_Si_bridges": 44, "oxygens_on_one_Si": 8, "O_O_bonds": 0}, "structure_from_the_learned_potentials": {"cell_angstrom": [10.5, 10.5, 32.0], "elements": "O O Si Si Si O O O Si O O Si O O Si O Si O Si Si O O O O O Si O Si O O O O Si O Si Si O O Si O O O O Si O O O O O O Si O O Si O O O O O O Si O Si O Si Si O O O Si Si O O O O O O O Hf O O Hf O Hf O Hf Hf O Hf O Hf Hf O O Hf O O O Hf O O O O O O Hf O O Hf O O Hf O O Hf O Hf O Hf O Hf Hf Hf O Hf O Hf O O O Hf O O O O O O O O O Hf O O Hf Ta O O O O O O O O O O O O O O Ta O O Ta O O O Ta O O O O Ta O O Ta Ta Ta O Ta Ta O O Ta O O Ta", "tags": "111000111001100110111010000111100000001000100111101011110011111010111000221111211121221112211211222122211221112111112111122122111212121122111112111111111111111111111111111111111111111111", "positions_angstrom": [[6.791, 8.914, 10.207], [9.195, 9.842, 11.662], [1.45, 7.011, 11.297], [5.177, 0.056, 7.167], [10.236, 8.836, 7.553], [8.065, 0.122, 8.866], [5.743, 5.8, 16.666], [3.245, 9.782, 10.168], [8.32, 4.674, 13.212], [1.141, 4.42, 7.947], [4.697, 5.555, 5.986], [0.387, 5.787, 13.98], [5.611, 10.477, 14.338], [2.021, 5.082, 5.582], [1.091, 3.98, 6.38], [3.013, 7.366, 11.52], [1.97, 0.702, 12.736], [6.965, 6.523, 7.13], [10.038, 8.852, 10.693], [4.878, 5.002, 9.784], [1.207, 6.331, 9.831], [5.476, 10.496, 8.73], [7.878, 6.542, 9.51], [4.266, 1.364, 6.768], [8.49, 2.088, 7.137], [3.159, 6.142, 6.112], [2.283, 10.496, 5.797], [6.716, 10.454, 9.735], [0.99, 6.049, 12.501], [4.059, 1.867, 9.99], [5.245, 6.536, 10.24], [9.384, 10.019, 6.757], [2.674, 8.983, 6.31], [4.204, 9.258, 6.888], [2.622, 1.268, 6.78], [8.585, 3.684, 6.794], [8.774, 4.814, 7.974], [2.877, 6.382, 7.7], [2.819, 0.839, 9.864], [6.706, 0.15, 6.561], [2.934, 7.616, 5.428], [1.292, 8.655, 7.142], [0.896, 4.456, 14.719], [8.154, 0.487, 7.288], [1.854, 2.555, 6.202], [9.589, 7.335, 11.071], [3.264, 4.789, 9.665], [7.884, 1.253, 16.574], [5.491, 3.857, 10.794], [9.471, 7.399, 7.36], [5.252, 2.256, 11.015], [7.084, 4.106, 6.203], [8.534, 4.905, 11.601], [9.569, 10.16, 13.229], [6.491, 1.209, 10.751], [7.13, 7.068, 11.936], [10.009, 3.853, 5.947], [5.543, 4.683, 8.35], [1.909, 1.244, 11.188], [1.017, 8.62, 11.314], [8.302, 6.391, 11.043], [5.01, 8.702, 11.908], [3.443, 8.936, 11.561], [2.164, 1.002, 8.34], [5.986, 7.764, 11.029], [2.068, 5.464, 8.763], [8.76, 3.195, 13.611], [4.854, 2.014, 12.572], [4.678, 8.601, 16.529], [8.352, 6.4, 7.993], [6.032, 5.204, 6.877], [10.206, 9.215, 9.134], [9.316, 3.209, 24.927], [1.81, 10.07, 24.308], [0.347, 7.476, 17.445], [10.446, 1.63, 23.28], [4.701, 0.837, 22.641], [6.179, 3.41, 18.184], [3.253, 8.47, 24.757], [2.186, 10.438, 21.419], [7.662, 4.369, 22.942], [7.754, 9.902, 17.956], [9.895, 8.553, 26.572], [5.884, 3.604, 23.686], [1.841, 1.475, 26.233], [3.022, 1.433, 24.57], [2.105, 5.126, 16.18], [5.031, 5.603, 23.622], [4.197, 10.18, 17.994], [4.07, 3.252, 24.723], [8.627, 1.29, 24.722], [0.617, 10.28, 22.646], [2.698, 8.13, 22.775], [6.751, 4.626, 25.467], [5.992, 10.201, 23.661], [1.524, 3.147, 20.698], [9.707, 6.903, 24.686], [7.153, 7.616, 26.498], [5.878, 6.49, 25.546], [3.915, 0.933, 16.167], [9.821, 10.044, 24.432], [1.446, 3.425, 24.433], [1.922, 8.521, 26.387], [6.655, 1.99, 24.478], [4.83, 3.293, 21.713], [0.567, 6.796, 26.147], [1.664, 6.685, 24.448], [9.165, 8.927, 19.166], [1.876, 1.209, 16.286], [10.191, 5.03, 22.723], [1.833, 4.9, 26.456], [0.256, 10.304, 18.915], [3.732, 2.841, 19.397], [7.923, 0.876, 22.703], [3.588, 1.59, 21.221], [2.227, 4.876, 22.694], [8.66, 5.113, 24.688], [5.09, 8.134, 21.459], [8.68, 4.872, 21.082], [1.316, 8.721, 19.589], [1.259, 6.595, 22.256], [2.964, 5.046, 24.748], [0.453, 3.258, 26.127], [1.123, 4.866, 18.272], [8.323, 8.413, 25.093], [9.837, 1.293, 26.415], [3.316, 8.77, 20.845], [2.507, 6.796, 20.575], [2.334, 2.012, 22.756], [7.32, 10.206, 25.091], [8.692, 8.735, 21.136], [9.857, 5.084, 26.468], [8.726, 4.204, 19.121], [5.337, 8.261, 24.31], [7.395, 6.738, 24.14], [6.519, 5.217, 20.885], [3.883, 6.636, 25.808], [4.248, 10.394, 24.995], [7.372, 8.826, 22.793], [9.966, 9.939, 17.024], [6.272, 6.912, 22.382], [10.417, 8.41, 22.227], [3.88, 8.362, 18.888], [0.629, 10.143, 26.021], [7.968, 2.912, 18.0], [6.5, 7.923, 18.457], [5.68, 7.14, 14.354], [0.461, 0.47, 13.168], [6.996, 2.631, 20.421], [2.63, 1.591, 14.003], [6.789, 4.86, 13.656], [0.076, 6.173, 20.356], [0.992, 6.88, 15.062], [2.922, 9.881, 12.775], [6.025, 0.273, 17.998], [3.598, 5.292, 14.859], [0.753, 1.891, 18.334], [9.78, 8.855, 14.202], [8.532, 3.635, 16.357], [4.586, 1.598, 14.427], [9.548, 2.963, 21.377], [4.699, 5.518, 19.229], [8.881, 2.062, 15.163], [8.477, 0.575, 13.959], [0.127, 1.803, 15.533], [10.008, 0.197, 20.895], [4.978, 6.99, 18.086], [2.85, 6.477, 17.548], [2.482, 3.206, 16.841], [5.3, 3.177, 15.071], [8.762, 1.251, 18.864], [5.443, 5.231, 14.948], [4.143, 0.101, 19.972], [7.473, 8.902, 16.107], [1.885, 3.253, 18.833], [1.281, 6.846, 18.991], [0.293, 8.63, 15.825], [2.156, 0.04, 17.91], [5.918, 8.792, 15.17], [0.726, 3.282, 22.517], [8.143, 6.86, 21.357], [9.266, 5.81, 13.909], [8.269, 1.346, 20.936], [7.406, 10.228, 20.402], [1.685, 9.722, 15.493], [5.483, 3.922, 19.974]]}, "structure_after_r2SCAN": {"cell_angstrom": [10.5, 10.5, 32.0], "elements": "O O Si Si Si O O O Si O O Si O O Si O Si O Si Si O O O O O Si O Si O O O O Si O Si Si O O Si O O O O Si O O O O O O Si O O Si O O O O O O Si O Si O Si Si O O O Si Si O O O O O O O Hf O O Hf O Hf O Hf Hf O Hf O Hf Hf O O Hf O O O Hf O O O O O O Hf O O Hf O O Hf O O Hf O Hf O Hf O Hf Hf Hf O Hf O Hf O O O Hf O O O O O O O O O Hf O O Hf Ta O O O O O O O O O O O O O O Ta O O Ta O O O Ta O O O O Ta O O Ta Ta Ta O Ta Ta O O Ta O O Ta", "tags": "111000111001100110111010000111100000001000100111101011110011111010111000221111211121221112211211222122211221112111112111122122111212121122111112111111111111111111111111111111111111111111", "positions_angstrom": [[6.763, 8.931, 10.209], [9.14, 9.847, 11.602], [1.418, 7.004, 11.291], [5.177, 0.056, 7.167], [10.236, 8.836, 7.553], [8.065, 0.122, 8.866], [5.635, 5.814, 16.587], [3.211, 9.782, 10.159], [8.218, 4.689, 13.16], [1.141, 4.42, 7.947], [4.697, 5.555, 5.986], [0.286, 5.795, 13.93], [5.538, 10.522, 14.325], [2.021, 5.082, 5.582], [1.091, 3.98, 6.38], [2.975, 7.368, 11.541], [1.902, 0.72, 12.707], [6.965, 6.523, 7.13], [10.012, 8.847, 10.684], [4.872, 5.004, 9.784], [1.202, 6.344, 9.81], [5.476, 10.496, 8.73], [7.854, 6.572, 9.49], [4.266, 1.364, 6.768], [8.49, 2.088, 7.137], [3.159, 6.142, 6.112], [2.283, 10.496, 5.797], [6.713, 10.47, 9.739], [0.926, 6.016, 12.457], [4.048, 1.866, 9.958], [5.221, 6.542, 10.242], [9.384, 10.019, 6.757], [2.674, 8.983, 6.31], [4.204, 9.258, 6.888], [2.622, 1.268, 6.78], [8.585, 3.684, 6.794], [8.774, 4.814, 7.974], [2.877, 6.382, 7.7], [2.804, 0.843, 9.861], [6.706, 0.15, 6.561], [2.934, 7.616, 5.428], [1.292, 8.655, 7.142], [0.773, 4.466, 14.683], [8.154, 0.487, 7.288], [1.854, 2.555, 6.202], [9.568, 7.329, 11.053], [3.259, 4.786, 9.66], [7.773, 1.246, 16.496], [5.473, 3.857, 10.787], [9.471, 7.399, 7.36], [5.222, 2.257, 11.003], [7.084, 4.106, 6.203], [8.449, 4.914, 11.551], [9.485, 10.19, 13.169], [6.484, 1.237, 10.735], [7.108, 7.109, 11.923], [10.009, 3.853, 5.947], [5.543, 4.683, 8.35], [1.879, 1.261, 11.16], [0.984, 8.615, 11.318], [8.262, 6.413, 11.026], [4.965, 8.722, 11.898], [3.392, 8.945, 11.56], [2.164, 1.002, 8.34], [5.948, 7.786, 11.026], [2.068, 5.464, 8.763], [8.662, 3.213, 13.545], [4.775, 1.998, 12.534], [4.58, 8.622, 16.45], [8.352, 6.4, 7.993], [6.032, 5.204, 6.877], [10.206, 9.215, 9.134], [9.167, 3.178, 24.836], [1.662, 10.039, 24.217], [0.205, 7.446, 17.348], [10.284, 1.615, 23.207], [4.51, 0.82, 22.576], [6.036, 3.384, 18.111], [3.104, 8.439, 24.666], [2.027, 10.425, 21.3], [7.509, 4.325, 22.857], [7.633, 9.858, 17.913], [9.746, 8.523, 26.48], [5.732, 3.573, 23.612], [1.692, 1.444, 26.142], [2.873, 1.402, 24.479], [1.994, 5.147, 16.127], [4.875, 5.575, 23.538], [4.089, 10.208, 17.93], [3.921, 3.221, 24.632], [8.479, 1.26, 24.631], [0.476, 10.282, 22.563], [2.554, 8.116, 22.684], [6.603, 4.595, 25.376], [5.836, 10.188, 23.584], [1.377, 3.094, 20.618], [9.558, 6.873, 24.595], [7.005, 7.586, 26.407], [5.729, 6.459, 25.455], [3.794, 0.956, 16.122], [9.672, 10.014, 24.341], [1.297, 3.395, 24.342], [1.773, 8.49, 26.296], [6.493, 1.939, 24.367], [4.682, 3.271, 21.633], [0.418, 6.765, 26.056], [1.516, 6.654, 24.357], [9.06, 8.914, 19.115], [1.748, 1.222, 16.242], [10.027, 5.008, 22.646], [1.685, 4.87, 26.365], [0.132, 10.326, 18.871], [3.588, 2.855, 19.315], [7.78, 0.828, 22.612], [3.428, 1.587, 21.142], [2.062, 4.851, 22.585], [8.512, 5.082, 24.597], [4.956, 8.141, 21.381], [8.495, 4.841, 21.014], [1.195, 8.723, 19.467], [1.111, 6.583, 22.173], [2.816, 5.015, 24.656], [0.304, 3.227, 26.036], [0.997, 4.874, 18.203], [8.175, 8.382, 25.002], [9.688, 1.262, 26.324], [3.185, 8.768, 20.762], [2.362, 6.804, 20.488], [2.157, 1.965, 22.674], [7.172, 10.176, 25.0], [8.545, 8.694, 21.078], [9.708, 5.053, 26.377], [8.566, 4.19, 19.044], [5.189, 8.23, 24.218], [7.243, 6.708, 24.048], [6.343, 5.209, 20.828], [3.734, 6.606, 25.717], [4.1, 10.363, 24.904], [7.224, 8.803, 22.715], [9.857, 9.941, 16.98], [6.107, 6.891, 22.314], [10.283, 8.4, 22.14], [3.788, 8.386, 18.814], [0.48, 10.112, 25.93], [7.825, 2.898, 17.915], [6.399, 7.9, 18.386], [5.549, 7.166, 14.265], [0.384, 0.486, 13.103], [6.844, 2.626, 20.362], [2.537, 1.626, 13.954], [6.685, 4.882, 13.585], [-0.074, 6.173, 20.284], [0.893, 6.905, 14.98], [2.86, 9.9, 12.761], [5.925, 0.262, 17.925], [3.478, 5.304, 14.796], [0.584, 1.918, 18.216], [9.677, 8.881, 14.131], [8.39, 3.638, 16.275], [4.495, 1.622, 14.402], [9.398, 2.944, 21.294], [4.574, 5.511, 19.13], [8.76, 2.066, 15.092], [8.364, 0.596, 13.856], [0.005, 1.787, 15.446], [9.866, 0.2, 20.828], [4.855, 6.997, 18.016], [2.732, 6.51, 17.48], [2.359, 3.22, 16.775], [5.206, 3.208, 15.017], [8.627, 1.248, 18.798], [5.327, 5.282, 14.866], [4.015, 0.117, 19.897], [7.382, 8.874, 16.049], [1.741, 3.254, 18.748], [1.125, 6.847, 18.918], [0.168, 8.647, 15.767], [2.044, 0.092, 17.875], [5.832, 8.809, 15.107], [0.568, 3.267, 22.428], [7.991, 6.831, 21.287], [9.166, 5.834, 13.846], [8.116, 1.322, 20.851], [7.268, 10.198, 20.3], [1.575, 9.723, 15.454], [5.332, 3.905, 19.894]]}, "run_times": ["melt and quench of 2 cells with the learned potential PET-MAD, 64 runs (186 atoms): 2,757 to 5,511 s each on 4 vCPUs (AMD EPYC, Intel Xeon).", "r²SCAN relaxation, 128 runs (186 atoms): 140 to 1,916 s each on 16 vCPUs (AMD EPYC, Intel Xeon).", "HSE06 single point, 4 runs (186 atoms): 699 to 1,373 s each on 16 vCPUs (AMD EPYC, Intel Xeon)."]}